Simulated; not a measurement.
{"formula": "Ba2AuGe", "space_group": "P2_1/m", "property": "Mössbauer parameters", "of": {"nucleus": "197Au"}, "method": {"name": "r²SCAN", "program": "dft", "known_error": "Those of linear gold(I) were 11 to 38% too small, and those of square-planar gold(III) up to 1.9 mm/s off, most of all where the measured one is near zero."}, "notes": ["Spin–orbit coupling is left out, which can move the gradients at and beside Au. In our tests it moved some heavy elements' by next to nothing, and Bi's in Bi₂Se₃ by over half.", "Where the asymmetry is near 1, the signs and Vzz's axis say little.", "The line was fitted to shifts from −1.47 to +2.45 mm/s, so one outside that range may be further off."], "structure": {"cell": {"a": 6.437, "b": 4.763, "c": 9.282, "beta": 108.11}, "sites": [["Ba", "2e", 0.2064, 0.25, 0.424], ["Ba", "2e", 0.713, 0.25, 0.9334], ["Au", "2e", 0.176, 0.25, 0.7772], ["Ge", "2e", 0.6503, 0.25, 0.2829]], "relaxed_in": "r²SCAN", "starting_structure": "a calculated one from the Alexandria database"}, "values": {"sites": {"Au": {"isomer_shift_mm_per_s": null, "quadrupole_splitting_mm_per_s": 4.86, "Vzz_1e21_V_per_m2": 41.3, "asymmetry": 0.83, "Vzz_axis": "at 90° to its shortest bond (to Ge)"}}}, "ground_state": {"method": "r²SCAN", "program": "dft", "energy_above_hull_meV_per_atom": 74, "magnetic_order": "none"}, "notes_on_the_results": {"notes": ["The parameters are for atoms at rest. Velocities are for the γ ray of 77.3 keV. The splitting has the sign of eQVzz, for the ground level's tabulated quadrupole moment Q of +547 mb (Stone, IAEA, INDC(NDS)-0833, 2021).", "At Au the isomer shift comes out as +5.50 mm/s.", "By Löwdin's projections in the DFT code, Au's d orbitals hold 9.65 electrons, and dxy + dx²−y² − (dxz + dyz)/2 − dz² is −0.03, with z along the axis of Vzz. These counts move charge from anions to cations, so they compare only between sites with like neighbours, and to about 0.03 electron. A positive imbalance makes Vzz more positive, but uneven p orbitals, which aren't counted, often outweigh it.", "The isomer shift is against a source in Pt, from the density at the nucleus by a straight line that is fitted to the measured shifts of 12 sites. It misses those by nearly a fifth of their range, so the shift isn't given as a value."]}, "run_times": {"this_property": ["r²SCAN single point with electric field gradients (8 atoms, 1,540 k-points): 32 s on 16 vCPUs (Intel Xeon).", "r²SCAN single point with electric field gradients on a coarser k-mesh as a check (8 atoms, 756 k-points): 1.8 min on 4 vCPUs (Intel Xeon).", "r²SCAN single point (8 atoms, 336 k-points): 15 s on 16 vCPUs (Intel Xeon).", "Together these used 20 vCPU-minutes."]}}